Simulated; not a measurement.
{"material": "MgCu₂ on Si(001)", "family": "metallic compounds on silicon and germanium", "design": {"semiconductor": "Si", "face": "(001)", "contact": "MgCu2"}, "name": "MgCu₂ on Si(001)", "semiconductor": "Si", "semiconductor_face": "(001)", "contact": "MgCu2", "contact_structure": "relaxed from COD 1524810", "contact_space_group": "Fd-3m", "spin": "none, so any magnetic order is left out", "terminating_element": null, "segregated_element": null, "method": "Periodic cells of alternating semiconductor and contact, each with two interfaces and its own orientation of the contact, which takes the strain. The learned potential PET-MAD chose each cell's endings and arrangement. Our DFT code then relaxed all but the semiconductor's middle in r²SCAN (PAW, 480 eV). A barrier joins r²SCAN's Fermi level to the bulk's HSE06 band edges through the electrostatic potential in that middle, with spin–orbit coupling in the valence edge. It and the interface energy are means of the cell's two interfaces. The interface energy is against the bulk semiconductor and the strained contact, whose strain energy is the learned potential's, at the chemical potentials given, which are in the middle of any range that is left free, and against the pure element for any added atoms. That with no reservoir has each cell at the potentials that favour it least, of those that the two crystals allow. A relaxation has settled once its forces are under 0.12 eV/Å and the next step promises under 0.03 eV, or once they are under 0.35 eV/Å and two steps have gained under 0.03 eV.", "check_against_measurements": {"summary": "This method failed its comparison with measurements on such contacts. Against published barriers of 12 compound contacts on Si and Ge, half of them sputtered nitrides and most with one reading, it was 0.30 eV off (root mean square). The difference between two contacts was 0.36 eV off, which is worse than the 0.26 eV of predicting none, and had the right sign in only 7 of 18 pairs that differ by 0.2 eV or more. Three of the nitrides, including the worst miss, had an amorphous layer at the interface, which the calculation lacks, but it fails without them too. SiGe and interface energies are unchecked. So these values are this method's, and aren't known to be a real contact's.", "properties": {}}, "notes": ["with one cell, the barrier is that of the arrangement found, and another search could give a different one", "every interface is clean and at 0 K; the search lets the outer 3 to 4 Å of each crystal mix, which for a reactive metal can take up most or all of the contact, as that may be only 11 Å thick", "the search is short and can miss the lowest arrangement, and the barriers have no image lowering or band bending", "the k-mesh is shifted to leave out the zone's centre, so states at a band's very edge aren't sampled; a negative barrier means that the Fermi level lies in the band, and its size is rough", "VASP supplied the band edges' small steps from the k-mesh to the true extrema, and the spin–orbit shift"], "electron_barrier_eV": 0.5, "hole_barrier_eV": 0.62, "hse06_band_gap_eV": 1.12, "interface_energy_J_per_m2": 0.88, "interface_energy_with_no_reservoir_J_per_m2": 0.95, "values_are": "means over the cells", "cells_without_a_result": 0, "barrier_standard_error_eV": 0.14, "barrier_standard_error_is": "from the 0.14 eV by which such a contact's cells usually scatter", "chemical_potentials_against_the_elements_eV": {"Si": 0.0, "Mg": -0.19, "Cu": -0.1}, "cells": [{"contact_face": "(100)", "contact_strains_percent": [-1.1, -1.1], "area_angstrom2": 118.4, "formula": "Cu71Mg41Si127", "electron_barrier_eV": 0.5, "hole_barrier_eV": 0.62, "interface_energy_J_per_m2": 0.88, "k_mesh": [4, 4, 1], "largest_force_eV_per_angstrom": 0.034, "relaxation_settled": true, "thickest_mixed_layer_angstrom": 0.5, "contact_atoms": 112, "contact_atoms_over_3.6_angstrom_from_the_semiconductors": 72, "structure_from_the_learned_potential": {"lattice_angstrom": [[7.693, 7.693, 0.0], [-7.693, 7.693, 0.0], [2.738, -3.138, 34.873]], "species": ["Cu", "Cu", "Cu", "Cu", "Cu", "Cu", "Cu", "Cu", "Cu", "Cu", "Mg", "Mg", "Mg", "Mg", "Mg", "Cu", "Cu", "Cu", "Cu", "Cu", "Cu", "Cu", "Cu", "Cu", "Mg", "Cu", "Mg", "Mg", "Mg", "Mg", "Si", "Si", "Si", "Si", "Si", "Si", "Si", "Mg", "Si", "Si", "Si", "Si", "Si", "Si", "Si", "Si", "Si", "Si", "Si", "Si", "Si", "Si", "Si", "Si", "Si", "Si", "Si", "Si", "Si", "Si", "Si", "Si", "Si", "Si", "Si", "Si", "Si", "Si", "Si", "Si", "Si", "Si", "Si", "Si", "Si", "Si", "Si", "Si", "Si", "Si", "Si", "Si", "Si", "Si", "Si", "Si", "Si", "Si", "Si", "Si", "Si", "Si", "Si", "Si", "Si", "Si", "Si", "Si", "Si", "Si", "Si", "Si", "Si", "Si", "Si", "Si", "Si", "Si", "Si", "Si", "Si", "Si", "Si", "Si", "Si", "Si", "Si", "Si", "Si", "Si", "Si", "Si", "Si", "Si", "Si", "Si", "Si", "Si", "Si", "Si", "Si", "Si", "Si", "Si", "Si", "Si", "Si", "Si", "Si", "Si", "Si", "Si", "Si", "Si", "Si", "Si", "Si", "Si", "Si", "Si", "Si", "Si", "Si", "Si", "Cu", "Si", "Si", "Si", "Si", "Mg", "Mg", "Mg", "Mg", "Mg", "Cu", "Cu", "Cu", "Cu", "Cu", "Cu", "Cu", "Cu", "Cu", "Cu", "Mg", "Mg", "Mg", "Mg", "Mg", "Cu", "Cu", "Cu", "Cu", "Cu", "Cu", "Cu", "Cu", "Cu", "Cu", "Mg", "Mg", "Mg", "Mg", "Mg", "Cu", "Cu", "Cu", "Cu", "Cu", "Cu", "Cu", "Cu", "Cu", "Cu", "Mg", "Mg", "Mg", "Mg", "Mg", "Cu", "Cu", "Cu", "Cu", "Cu", "Cu", "Cu", "Cu", "Cu", "Cu", "Mg", "Mg", "Mg", "Mg", "Mg", "Cu", "Cu", "Cu", "Cu", "Cu", "Cu", "Cu", "Cu", "Cu", "Cu", "Mg", "Mg", "Mg", "Mg", "Mg"], "cartesian_positions_angstrom": [[-0.751, 3.727, -13.997], [2.375, 12.909, -13.986], [-3.008, 4.503, -14.002], [1.582, 3.09, -13.881], [0.047, 13.738, -13.859], [3.089, 7.643, -13.775], [0.802, 8.45, -13.75], [5.472, 6.86, -13.76], [-3.802, 10.004, -13.743], [-1.541, 9.183, -13.647], [-5.719, 8.068, -13.157], [5.072, 9.535, -13.126], [-1.142, 6.518, -13.067], [3.511, 5.03, -13.012], [0.388, 11.001, -12.982], [-3.723, 6.036, -12.345], [-0.018, 2.219, -12.258], [0.581, 4.592, -12.189], [3.274, 11.362, -12.146], [1.472, 6.836, -12.046], [-3.208, 8.337, -12.034], [7.155, 7.582, -12.037], [2.273, 9.153, -11.857], [-1.366, 12.927, -11.826], [1.552, 13.289, -11.605], [-2.533, 10.683, -11.441], [2.386, 2.876, -11.344], [4.344, 7.399, -11.304], [-1.913, 4.14, -11.294], [-0.311, 8.62, -10.95], [3.923, 9.929, -10.356], [0.093, 5.879, -10.324], [3.975, 5.027, -10.291], [-0.051, 1.345, -10.137], [-3.771, 6.566, -10.143], [-0.17, 14.251, -9.948], [-3.804, 8.977, -9.87], [-0.145, 11.374, -9.892], [1.906, 9.615, -9.138], [2.02, 5.674, -8.961], [-1.834, 5.877, -8.882], [5.732, 9.609, -8.87], [-5.757, 5.908, -8.846], [-1.869, 9.612, -8.81], [5.653, 5.767, -8.764], [-5.837, 9.505, -8.761], [1.969, 7.7, -7.642], [1.932, 11.524, -7.628], [-1.916, 3.887, -7.546], [1.892, 3.825, -7.505], [5.654, 7.721, -7.432], [-1.82, 7.72, -7.418], [-1.903, 11.527, -7.418], [-5.778, 7.676, -7.327], [-0.069, -0.004, -6.095], [-0.018, 3.849, -6.132], [3.842, 11.544, -6.178], [-3.789, 7.691, -6.091], [-3.876, 11.533, -6.123], [3.765, 7.706, -6.106], [0.108, 7.69, -6.134], [0.058, 11.538, -6.134], [0.0, 1.923, -4.76], [0.0, 5.77, -4.76], [-3.846, 5.77, -4.76], [-3.846, 9.616, -4.76], [3.846, 5.77, -4.76], [3.846, 9.616, -4.76], [0.0, 9.616, -4.76], [0.0, 13.462, -4.76], [-5.77, 5.77, -3.4], [1.923, 1.923, -3.4], [-1.923, 1.923, -3.4], [-1.923, 5.77, -3.4], [-1.923, 9.616, -3.4], [5.77, 5.77, -3.4], [1.923, 5.77, -3.4], [1.923, 9.616, -3.4], [-5.77, 7.693, -2.04], [1.923, 3.846, -2.04], [-1.923, 3.846, -2.04], [-1.923, 7.693, -2.04], [-1.923, 11.539, -2.04], [5.77, 7.693, -2.04], [1.923, 7.693, -2.04], [1.923, 11.539, -2.04], [3.846, 11.539, -0.68], [-3.846, 7.693, -0.68], [0.0, 0.0, -0.68], [0.0, 3.846, -0.68], [0.0, 7.693, -0.68], [0.0, 11.539, -0.68], [3.846, 3.846, -0.68], [3.846, 7.693, -0.68], [-3.846, 5.77, 0.68], [-3.846, 9.616, 0.68], [0.0, 1.923, 0.68], [0.0, 5.77, 0.68], [0.0, 9.616, 0.68], [0.0, 13.462, 0.68], [3.846, 5.77, 0.68], [3.846, 9.616, 0.68], [-1.923, 1.923, 2.04], [-1.923, 5.77, 2.04], [1.923, 13.462, 2.04], [-5.77, 9.616, 2.04], [1.923, 5.77, 2.04], [1.923, 9.616, 2.04], [-1.923, 9.616, 2.04], [5.77, 5.77, 2.04], [-1.923, 3.846, 3.4], [-1.923, 7.693, 3.4], [-5.77, 7.693, 3.4], [1.923, 3.846, 3.4], [1.923, 7.693, 3.4], [1.923, 11.539, 3.4], [-1.923, 11.539, 3.4], [5.77, 7.693, 3.4], [0.0, 0.0, 4.76], [0.0, 3.846, 4.76], [-3.846, 3.846, 4.76], [-3.846, 7.693, 4.76], [3.846, 3.846, 4.76], [3.846, 7.693, 4.76], [0.0, 7.693, 4.76], [0.0, 11.539, 4.76], [-0.031, 1.901, 6.139], [0.085, 5.768, 6.095], [-3.772, 5.769, 6.105], [-3.896, 9.608, 6.12], [3.766, 5.788, 6.132], [3.87, 9.614, 6.158], [0.023, 9.635, 6.134], [-0.06, 13.456, 6.107], [-5.758, 5.771, 7.336], [-1.954, 9.628, 7.431], [-1.788, 5.703, 7.442], [5.666, 5.755, 7.459], [-5.815, 9.546, 7.507], [1.948, 9.66, 7.527], [5.78, 9.583, 7.582], [1.895, 5.83, 7.606], [-1.719, 7.679, 8.718], [1.832, 3.785, 8.831], [1.976, 11.668, 8.802], [-5.76, 7.542, 8.833], [-2.07, 11.527, 8.859], [5.731, 7.597, 8.939], [-1.813, 3.853, 8.934], [1.868, 7.835, 9.021], [-3.643, 6.949, 9.885], [-0.077, 12.128, 9.978], [-3.72, 4.537, 10.172], [0.007, 14.625, 10.202], [-2.604, 9.291, 10.294], [-4.087, 11.033, 10.269], [-0.111, 8.547, 10.344], [3.824, 7.8, 10.386], [0.093, 3.743, 10.409], [-1.6, 1.744, 11.33], [4.886, 5.301, 11.34], [0.139, 6.196, 11.445], [1.827, 10.818, 11.455], [-4.982, 8.424, 11.463], [-0.822, 10.568, 11.773], [-2.889, 6.118, 12.041], [2.223, 4.405, 12.037], [-0.207, 13.016, 12.121], [0.872, 2.362, 12.204], [-1.63, 8.278, 12.24], [2.882, 6.784, 12.277], [3.643, 9.068, 12.298], [-3.435, 3.767, 12.327], [-7.374, 7.65, 12.355], [-3.565, 10.374, 13.044], [-5.349, 5.731, 13.13], [-0.815, 4.097, 13.226], [0.898, 8.592, 13.158], [5.493, 7.248, 13.356], [-1.774, 12.215, 13.859], [0.478, 11.374, 13.866], [1.255, 5.945, 13.908], [-3.382, 7.65, 13.898], [-1.133, 6.678, 13.937], [-5.704, 8.461, 13.958], [3.574, 5.231, 13.989], [5.082, 9.918, 14.061], [2.752, 10.567, 14.012], [-0.33, 1.445, 14.119], [0.107, 14.095, 14.889], [-1.413, 9.474, 14.823], [-3.064, 4.9, 14.88], [3.134, 7.931, 14.93], [1.66, 3.346, 14.82], [-0.293, 5.243, 15.725], [0.442, 7.533, 15.693], [5.812, 8.346, 15.831], [-1.085, 2.963, 15.837], [-3.297, 11.388, 15.69], [5.084, 5.999, 15.745], [-4.919, 6.829, 15.695], [-4.12, 9.123, 15.724], [1.194, 9.866, 15.736], [1.993, 12.169, 15.702], [2.382, 5.619, 16.632], [0.872, 1.05, 16.609], [-0.686, 11.774, 16.6], [-2.212, 7.188, 16.6], [3.907, 10.26, 16.633], [-4.147, 5.274, 17.472], [-1.828, 4.534, 17.523], [1.974, 8.298, 17.478], [4.272, 7.504, 17.532], [0.498, 3.773, 17.522], [2.814, 3.0, 17.473], [6.6, 6.742, 17.487], [1.23, 13.684, 17.453], [-2.588, 9.882, 17.514], [-0.307, 9.095, 17.493], [4.701, 4.862, 18.393], [-4.507, 7.961, 18.342], [1.6, 11.008, 18.374], [0.088, 6.438, 18.408], [-1.46, 1.782, 18.356], [-3.391, 3.71, 19.22], [-2.6, 6.062, 19.261], [2.708, 6.806, 19.335], [3.492, 9.095, 19.22], [1.276, 2.183, 19.18], [2.026, 4.511, 19.321], [-0.308, 12.932, 19.282], [-7.222, 7.548, 19.139], [-1.797, 8.345, 19.279], [-1.044, 10.648, 19.312], [-0.673, 4.117, 20.089], [5.443, 7.157, 20.117], [-3.759, 10.272, 20.123], [-5.296, 5.622, 20.07], [0.851, 8.728, 20.191]]}, "structure_relaxed_in_r2scan": {"lattice_angstrom": [[7.693, 7.693, 0.0], [-7.693, 7.693, 0.0], [2.694, -3.152, 34.893]], "species": ["Cu", "Cu", "Cu", "Cu", "Cu", "Cu", "Cu", "Cu", "Cu", "Cu", "Mg", "Mg", "Mg", "Mg", "Mg", "Cu", "Cu", "Cu", "Cu", "Cu", "Cu", "Cu", "Cu", "Cu", "Mg", "Cu", "Mg", "Mg", "Mg", "Mg", "Si", "Si", "Si", "Si", "Si", "Si", "Si", "Mg", "Si", "Si", "Si", "Si", "Si", "Si", "Si", "Si", "Si", "Si", "Si", "Si", "Si", "Si", "Si", "Si", "Si", "Si", "Si", "Si", "Si", "Si", "Si", "Si", "Si", "Si", "Si", "Si", "Si", "Si", "Si", "Si", "Si", "Si", "Si", "Si", "Si", "Si", "Si", "Si", "Si", "Si", "Si", "Si", "Si", "Si", "Si", "Si", "Si", "Si", "Si", "Si", "Si", "Si", "Si", "Si", "Si", "Si", "Si", "Si", "Si", "Si", "Si", "Si", "Si", "Si", "Si", "Si", "Si", "Si", "Si", "Si", "Si", "Si", "Si", "Si", "Si", "Si", "Si", "Si", "Si", "Si", "Si", "Si", "Si", "Si", "Si", "Si", "Si", "Si", "Si", "Si", "Si", "Si", "Si", "Si", "Si", "Si", "Si", "Si", "Si", "Si", "Si", "Si", "Si", "Si", "Si", "Si", "Si", "Si", "Si", "Si", "Si", "Si", "Si", "Si", "Cu", "Si", "Si", "Si", "Si", "Mg", "Mg", "Mg", "Mg", "Mg", "Cu", "Cu", "Cu", "Cu", "Cu", "Cu", "Cu", "Cu", "Cu", "Cu", "Mg", "Mg", "Mg", "Mg", "Mg", "Cu", "Cu", "Cu", "Cu", "Cu", "Cu", "Cu", "Cu", "Cu", "Cu", "Mg", "Mg", "Mg", "Mg", "Mg", "Cu", "Cu", "Cu", "Cu", "Cu", "Cu", "Cu", "Cu", "Cu", "Cu", "Mg", "Mg", "Mg", "Mg", "Mg", "Cu", "Cu", "Cu", "Cu", "Cu", "Cu", "Cu", "Cu", "Cu", "Cu", "Mg", "Mg", "Mg", "Mg", "Mg", "Cu", "Cu", "Cu", "Cu", "Cu", "Cu", "Cu", "Cu", "Cu", "Cu", "Mg", "Mg", "Mg", "Mg", "Mg"], "cartesian_positions_angstrom": [[-0.747, 3.739, -13.997], [2.387, 12.93, -13.994], [-2.989, 4.518, -14.006], [1.589, 3.091, -13.878], [0.061, 13.755, -13.878], [3.089, 7.659, -13.778], [0.816, 8.459, -13.747], [5.478, 6.874, -13.768], [-3.784, 10.01, -13.738], [-1.533, 9.189, -13.628], [-5.722, 8.073, -13.158], [5.087, 9.532, -13.104], [-1.137, 6.53, -13.043], [3.514, 5.037, -12.989], [0.417, 11.001, -12.976], [-3.72, 6.059, -12.35], [-0.008, 2.198, -12.263], [0.584, 4.586, -12.188], [3.279, 11.366, -12.174], [1.492, 6.839, -12.041], [-3.218, 8.36, -12.01], [7.129, 7.578, -12.032], [2.254, 9.169, -11.825], [-1.348, 12.916, -11.878], [1.546, 13.291, -11.607], [-2.523, 10.693, -11.415], [2.382, 2.865, -11.334], [4.342, 7.394, -11.279], [-1.906, 4.14, -11.279], [-0.297, 8.627, -10.93], [3.918, 9.944, -10.354], [0.088, 5.89, -10.329], [3.97, 5.006, -10.277], [-0.071, 1.338, -10.13], [-3.773, 6.568, -10.134], [-0.177, 14.249, -9.929], [-3.827, 8.973, -9.835], [-0.135, 11.378, -9.895], [1.913, 9.603, -9.136], [2.008, 5.676, -8.958], [-1.833, 5.869, -8.877], [5.718, 9.595, -8.868], [-5.764, 5.912, -8.837], [-1.872, 9.62, -8.818], [5.646, 5.745, -8.752], [-5.865, 9.504, -8.752], [1.967, 7.701, -7.635], [1.933, 11.512, -7.625], [-1.92, 3.874, -7.542], [1.879, 3.829, -7.501], [5.655, 7.712, -7.431], [-1.823, 7.714, -7.427], [-1.913, 11.513, -7.399], [-5.781, 7.677, -7.32], [-0.071, -0.005, -6.094], [-0.025, 3.848, -6.126], [3.84, 11.544, -6.175], [-3.788, 7.692, -6.093], [-3.887, 11.534, -6.12], [3.766, 7.702, -6.103], [0.103, 7.691, -6.135], [0.056, 11.536, -6.132], [0.0, 1.923, -4.76], [0.0, 5.77, -4.76], [-3.846, 5.77, -4.76], [-3.846, 9.616, -4.76], [3.846, 5.77, -4.76], [3.846, 9.616, -4.76], [0.0, 9.616, -4.76], [0.0, 13.462, -4.76], [-5.77, 5.77, -3.4], [1.923, 1.923, -3.4], [-1.923, 1.923, -3.4], [-1.923, 5.77, -3.4], [-1.923, 9.616, -3.4], [5.77, 5.77, -3.4], [1.923, 5.77, -3.4], [1.923, 9.616, -3.4], [-5.77, 7.693, -2.04], [1.923, 3.846, -2.04], [-1.923, 3.846, -2.04], [-1.923, 7.693, -2.04], [-1.923, 11.539, -2.04], [5.77, 7.693, -2.04], [1.923, 7.693, -2.04], [1.923, 11.539, -2.04], [3.846, 11.539, -0.68], [-3.846, 7.693, -0.68], [0.0, 0.0, -0.68], [0.0, 3.846, -0.68], [0.0, 7.693, -0.68], [0.0, 11.539, -0.68], [3.846, 3.846, -0.68], [3.846, 7.693, -0.68], [-3.846, 5.77, 0.68], [-3.846, 9.616, 0.68], [0.0, 1.923, 0.68], [0.0, 5.77, 0.68], [0.0, 9.616, 0.68], [0.0, 13.462, 0.68], [3.846, 5.77, 0.68], [3.846, 9.616, 0.68], [-1.923, 1.923, 2.04], [-1.923, 5.77, 2.04], [1.923, 13.462, 2.04], [-5.77, 9.616, 2.04], [1.923, 5.77, 2.04], [1.923, 9.616, 2.04], [-1.923, 9.616, 2.04], [5.77, 5.77, 2.04], [-1.923, 3.846, 3.4], [-1.923, 7.693, 3.4], [-5.77, 7.693, 3.4], [1.923, 3.846, 3.4], [1.923, 7.693, 3.4], [1.923, 11.539, 3.4], [-1.923, 11.539, 3.4], [5.77, 7.693, 3.4], [0.0, 0.0, 4.76], [0.0, 3.846, 4.76], [-3.846, 3.846, 4.76], [-3.846, 7.693, 4.76], [3.846, 3.846, 4.76], [3.846, 7.693, 4.76], [0.0, 7.693, 4.76], [0.0, 11.539, 4.76], [-0.025, 1.904, 6.133], [0.086, 5.767, 6.101], [-3.767, 5.771, 6.105], [-3.884, 9.607, 6.12], [3.77, 5.787, 6.125], [3.876, 9.616, 6.152], [0.034, 9.634, 6.128], [-0.059, 13.456, 6.102], [-5.756, 5.773, 7.326], [-1.933, 9.637, 7.428], [-1.787, 5.714, 7.454], [5.671, 5.763, 7.453], [-5.809, 9.544, 7.495], [1.956, 9.653, 7.519], [5.787, 9.593, 7.573], [1.904, 5.828, 7.605], [-1.686, 7.697, 8.736], [1.843, 3.778, 8.826], [1.982, 11.668, 8.782], [-5.779, 7.543, 8.815], [-2.077, 11.534, 8.849], [5.726, 7.606, 8.926], [-1.793, 3.859, 8.94], [1.883, 7.833, 9.018], [-3.662, 6.934, 9.825], [-0.075, 12.134, 9.954], [-3.712, 4.549, 10.157], [-0.003, 14.619, 10.196], [-2.651, 9.243, 10.303], [-4.079, 11.032, 10.278], [-0.08, 8.595, 10.36], [3.838, 7.804, 10.382], [0.121, 3.749, 10.423], [-1.575, 1.732, 11.294], [4.883, 5.318, 11.323], [0.142, 6.22, 11.43], [1.841, 10.809, 11.422], [-4.962, 8.379, 11.473], [-0.808, 10.568, 11.777], [-2.862, 6.146, 12.007], [2.2, 4.418, 12.035], [-0.208, 12.995, 12.117], [0.894, 2.338, 12.221], [-1.613, 8.29, 12.25], [2.878, 6.8, 12.275], [3.67, 9.087, 12.287], [-3.438, 3.798, 12.33], [-7.362, 7.617, 12.364], [-3.578, 10.38, 13.024], [-5.341, 5.71, 13.134], [-0.805, 4.102, 13.204], [0.918, 8.606, 13.146], [5.505, 7.252, 13.332], [-1.778, 12.216, 13.858], [0.476, 11.366, 13.873], [1.269, 5.963, 13.916], [-3.381, 7.655, 13.888], [-1.145, 6.675, 13.946], [-5.707, 8.45, 13.962], [3.556, 5.226, 13.988], [5.088, 9.92, 14.06], [2.753, 10.577, 14.009], [-0.34, 1.446, 14.122], [0.109, 14.087, 14.886], [-1.419, 9.478, 14.804], [-3.059, 4.901, 14.882], [3.137, 7.937, 14.91], [1.647, 3.348, 14.809], [-0.282, 5.246, 15.726], [0.436, 7.537, 15.687], [5.803, 8.336, 15.826], [-1.084, 2.971, 15.841], [-3.31, 11.385, 15.683], [5.075, 5.992, 15.74], [-4.922, 6.83, 15.713], [-4.125, 9.12, 15.722], [1.186, 9.862, 15.736], [1.997, 12.156, 15.721], [2.369, 5.625, 16.638], [0.867, 1.049, 16.615], [-0.691, 11.772, 16.596], [-2.214, 7.198, 16.603], [3.892, 10.263, 16.626], [-4.154, 5.277, 17.487], [-1.829, 4.556, 17.522], [1.956, 8.293, 17.486], [4.257, 7.502, 17.547], [0.491, 3.774, 17.542], [2.806, 2.995, 17.473], [6.588, 6.747, 17.473], [1.22, 13.678, 17.46], [-2.595, 9.886, 17.522], [-0.32, 9.09, 17.51], [4.682, 4.86, 18.403], [-4.512, 7.963, 18.364], [1.578, 11.002, 18.388], [0.071, 6.444, 18.431], [-1.462, 1.79, 18.364], [-3.398, 3.701, 19.207], [-2.627, 6.072, 19.272], [2.691, 6.805, 19.354], [3.474, 9.091, 19.23], [1.264, 2.189, 19.206], [2.011, 4.517, 19.336], [-0.334, 12.93, 19.282], [-7.248, 7.538, 19.151], [-1.819, 8.357, 19.315], [-1.062, 10.651, 19.329], [-0.694, 4.123, 20.108], [5.432, 7.159, 20.132], [-3.79, 10.267, 20.161], [-5.326, 5.614, 20.089], [0.826, 8.73, 20.238]]}}], "notes_on_the_results": {"notes": ["the search could add or remove atoms at the chemical potentials given, as if from a reservoir, and the interface energy includes what that gained; had the two crystals been their only source, with pure elements left over, the same cells would give 0.95 J/m², or less if those elements reacted in turn"]}, "run_times": ["structure search with the learned potential PET-MAD (239 atoms): 1,776 s on 16 vCPUs (AMD EPYC).", "r²SCAN relaxation in our DFT code (239 atoms): 302 s on 16 vCPUs (AMD EPYC).", "r²SCAN single point in our DFT code (239 atoms): 1,847 s on 60 vCPUs (Intel Xeon)."]}